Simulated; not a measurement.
{"formula": "Gd2Zr2O5Se2", "space_group": "I4/mmm", "property": "Bader charges", "method": {"name": "r²SCAN, with Bader's analysis of the density", "program": "our DFT code", "known_error": "In our tests on over 100 crystals, our DFT code's and VASP's mean charges of an element differed by 0.01 e in the median, and by about 0.3 e at most, in perchlorates, where our DFT code's match a calculation with all the electrons."}, "notes": ["Sites are numbered by element in the order of the structure's list, and are given only where an element's atoms differ by 0.05 e or more.", "A Bader charge is not an oxidation state: in a salt it's usually smaller, and in an alloy it also counts how the atoms share the space.", "Our own script averages the atoms' charges, and gives any maximum of the density on a bond between two like atoms of a non-metal or metalloid to those atoms.", "The remaining notes are on the crystal's structure and ground state.", "The gap in r²SCAN is typically 20 to 30% too narrow, by our tests.", "r²SCAN can choose the wrong magnetic order, or give one to a crystal that really has none."], "structure": {"cell": {"a": 3.983, "c": 24.544}, "sites": [["Gd", "4e", 0, 0, 0.3335], ["Zr", "4e", 0, 0, 0.0797], ["O", "2a", 0, 0, 0], ["O", "8g", 0, 0.5, 0.1034], ["Se", "4e", 0, 0, 0.2064]], "relaxed_in": "r²SCAN", "starting_structure": "a calculated one from the Alexandria database"}, "values": {"mean_charges_e": {"Gd": 2.01, "Zr": 2.63, "O": -1.36, "Se": -1.23}, "charges_of_unlike_sites_e": {"O1": -1.29, "O2": -1.38}, "mean_basin_volumes_Å3": {"Gd": 15.4, "Zr": 11.1, "O": 16.3, "Se": 27.9}}, "ground_state": {"method": "r²SCAN", "program": "our DFT code", "energy_above_hull_meV_per_atom": 25, "magnetic_order": "antiferromagnetic"}, "notes_on_the_results": {"notes": ["The basins leave out 2% of the cell, where the density is under 0.001 electrons per bohr³."]}, "run_times": {"this_property": ["Our DFT code, r²SCAN single point with Bader charges (22 atoms, 100 k-points, spin-polarised): 2.0 min on 16 vCPUs (Intel Xeon)."]}}